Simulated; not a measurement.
{"formula": "FeBeSi", "space_group": "I4mm", "property": "Mössbauer parameters", "of": {"nucleus": "57Fe"}, "method": {"name": "r²SCAN", "program": "dft", "known_error": "In our tests its isomer shifts missed 37 measured ones by 0.07 mm/s on average, and its splittings were typically a quarter off, but far more in FeSi, FeP and FeSe and where d orbitals are nearly degenerate."}, "notes": ["The parameters are for atoms at rest. Velocities are for the γ ray of 14.41 keV. The splitting has the sign of eQVzz, for the excited level's tabulated quadrupole moment Q of +160 mb (Stone, IAEA, INDC(NDS)-0833, 2021).", "The isomer shift is against α-iron, at room temperature, from the density at the nucleus by a straight line that is fitted to the measured shifts of 37 sites.", "The remaining notes are on the crystal's structure and ground state.", "r²SCAN puts the magnetic metals Cr, Fe and Co too low in energy beside many of their compounds, so one that has been made can seem unstable, most of all where that element is among its competing phases.", "In an intermetallic compound, boride, carbide or silicide of a transition metal, the gap in r²SCAN can be too wide as well as too narrow."], "values": {"sites": {"Fe": {"isomer_shift_mm_per_s": 0.1, "quadrupole_splitting_mm_per_s": -1.4, "Vzz_1e21_V_per_m2": -8.42, "asymmetry": 0, "Vzz_axis": "along c (along its bonds to Be and Si)"}}}, "structure": {"cell": {"a": 2.795, "c": 7.325}, "sites": [["Fe", "2a", 0, 0, 0], ["Be", "2a", 0, 0, 0.3437], ["Si", "2a", 0, 0, 0.6693]], "relaxed_in": "r²SCAN", "starting_structure": "a calculated one from the Alexandria database"}, "ground_state": {"method": "r²SCAN", "program": "dft", "energy_above_hull_meV_per_atom": 17, "magnetic_order": "none"}, "notes_on_the_results": {"notes": ["By Löwdin's projections, Fe's d orbitals hold 7.10 electrons, and dxy + dx²−y² − (dxz + dyz)/2 − dz² is −0.19, with z along the axis of Vzz. These counts move charge from anions to cations, so they compare only between sites with like neighbours, and to about 0.03 electron. A positive imbalance makes Vzz more positive, but uneven p orbitals, which aren't counted, often outweigh it.", "The remaining notes are on the crystal's structure and ground state.", "The crystal lies 17 meV per atom above another structure of this formula, one from Alexandria in space group Fdd2."]}, "run_times": {"this_property": ["r²SCAN single point with electric field gradients (3 atoms, 1,600 k-points): 8 s on 4 vCPUs (Intel Xeon).", "r²SCAN single point (3 atoms, 1,600 k-points): 7 s on 4 vCPUs (Intel Xeon).", "Together these used 60 vCPU-seconds."]}}